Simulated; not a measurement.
{"formula": "CaCu", "space_group": "Cmcm", "property": "optical response and colour of a metal", "method": {"name": "r²SCAN", "program": "dft", "known_error": "In our tests on 21 metals, its reflectance near 633 nm missed the measured one by 4 percentage points in the median, but by 19 to 28 in copper, TiN and AuAl₂, and in an earlier test by 38 in VN."}, "notes": ["The spectrum is that of independent particles, without local fields or spin–orbit coupling. The free electrons' damping isn't calculated, but taken as 0.1 eV. The transitions between bands are smeared by 0.1 eV, and their lifetimes, which would smooth peaks and dips, are left out.", "A reflectance is a flat surface's at normal incidence, and the colour is that of its mirror reflection in daylight. They and ε are means over polarisations. The film is free-standing and has that mean ε, and the sunlight is AM1.5G. The sphere is far smaller than the wavelength, and a value for a range is a mean over photon energy. The dip is the lowest clear local minimum from 390 to 750 nm, and its place is only rough.", "r²SCAN puts the filled d bands of Cu too high, so any transitions from them begin too low, in a true metal by some tenths of an eV.", "The lowest plasmon is taken as the first energy at which ε₁ rises through zero with an ε₂ under 2, or under 5 if that zero is sharp. The strongest peak of energy loss can lie far higher."], "values": {"unscreened_plasma_energy_of_free_electrons_eV": 4.98, "least_unscreened_plasma_energy_over_polarisations_eV": 3.96, "polarisation_of_plasmon_and_onset": "along c", "lowest_plasmon_eV": 6.35, "interband_onset_eV": null, "reflectance_percent": {"450 nm": 56, "550 nm": 71, "633 nm": 64, "650 nm": 63}, "permittivity_at_633_nm": {"ε1": -8.7, "ε2": 13}, "dip_in_reflectance": {"wavelength_nm": 680, "reflectance_percent": 63}, "interband_ε2": {"0.5 eV": 39, "0.75 eV": 41, "1 eV": 27, "1.25 eV": 15, "1.5 eV": 13, "2 eV": 12, "3 eV": 4.3, "5 eV": 3.1}, "plasmonic_quality_−ε1/ε2_at_633_nm": 0.69, "colour_CIELAB": {"L*": 86, "a*": -6, "b*": 11, "C*": 13}, "sunlight_absorbed_by_an_opaque_piece_percent": 32, "daylight_through_a_10_nm_film_percent": 41, "width_of_hyperbolic_range_eV": 0.0, "absorption_of_a_small_sphere_in_water_um2_per_um3": {"400 to 700 nm": 38, "700 to 1350 nm": 6.3}, "mean_interband_ε2_from_800_to_2500_nm": 26}, "structure": {"cell": {"a": 4.161, "b": 10.741, "c": 4.223}, "sites": [["Ca", "4c", 0, 0.1419, 0.25], ["Cu", "4c", 0, 0.4424, 0.25]], "relaxed_in": "r²SCAN", "starting_structure": "a calculated one from the Open Quantum Materials Database"}, "ground_state": {"method": "r²SCAN", "program": "dft", "energy_above_hull_meV_per_atom": 0, "magnetic_order": "none"}, "notes_on_the_results": {"notes": ["The free electrons' plasma energy is 4.98 eV (4.5 along a, 4.0 along b and 6.2 along c). The plasmon is given for light polarised along c, where the crystal conducts best. With the transitions between bands, the lowest plasmon lies at 6.35 eV, where that polarisation's ε₁ rises through zero and ε₂, with the free electrons' part, is 1.7. By axis, the lowest plasmons are: none under 8 eV (a zero at 6.28 eV is too damped) along a, none under 8 eV along b and 6.35 eV along c.", "Up to 8 eV, the mean ε₂ of the transitions between bands has a local peak of 40 at 0.7 eV. For light polarised along c, the ε₂ of the transitions between bands is already over 1 at 0.3 eV, the lowest energy that is looked at, so no onset is given. A clear window, in which it stays under 1 just above the plasmon, is looked for only where the plasmon lies under 5 eV.", "At 633 nm, by axis, ε is −5.2 + 12i along a, −7.7 + 16i along b and −13 + 10i along c. Depending on the polarisation, it reflects 56% along a, 61% along b and 74% along c, a contrast of 18 points.", "The absorption of a small sphere of it in water has no strong, clear peak between 0.5 and 5 eV, but rises to 128 μm² per μm³ by 5 eV. The sphere's plasmon needs ε₁ near −3.5 and a small ε₂.", "From 6.29 eV to 6.51 eV, ε₁ is negative for one polarisation and positive for another. But to count as hyperbolic it has to be larger in size than ε₂ in both, and no such range is 0.05 eV wide. Within that stretch it comes nearest at 6.40 eV, where ε is 0.20 + 2.5i along a, −0.71 + 1.8i along b and 0.03 + 1.8i along c."]}, "run_times": {"this_property": ["r²SCAN single point with independent-particle optics (4 atoms, 672 k-points, 336-point k-mesh for the optics, 68 bands, k·p interpolation between the k-points): 40 s on 4 vCPUs (AMD EPYC)."]}}